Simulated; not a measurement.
{"material": "amorphous Hf₇₆La₁₉Si₅ oxide", "family": "amorphous high-κ oxides", "design": {"base": "Hf", "second": "La", "second_percent": 19, "third": "Si", "third_percent": 5, "fourth": null, "fourth_percent": 0, "nitrogen": 0}, "nominal_atomic_percent": {"Hf": 26.16, "La": 6.54, "O": 65.58, "Si": 1.72}, "method": "The learned potential PET-MAD-S 1.6 cooled 6 melts of about 99 atoms (starting temperature 4100 to 4500 K) at 91 to 99 K/ps, with its pressure corrected to DFT's, to 45% of their starting temperature, and then to 300 K in a few ps. r²SCAN+rVV10 then relaxed each glass's atoms and volume at 0 K. Springs kept the hot anions from pairing. So fast a quench leaves more disorder than a real glass has, and the composition may really crystallise or unmix. VASP then calculated the cells in r²SCAN+rVV10 at one k-point, without spin. A cell counts as relaxed if no force is over 0.15 eV/Å. A learned potential proposes how the ions follow a strain or a field, and directions in which it slides are pinned. That can leave one cell's modulus a fifth too high. The moduli are Voigt's averages, an upper bound. Neighbours are counted within 1.32 times the cation's usual distance to its three nearest anions, and their means are over the cations. The mean bond length averages each kind of bond's median. The formation energy is from the elements' crystals and molecules, whose runs had their own cutoff and k-meshes, with no correction. The electrons' responses are plain r²SCAN's. The spectrum is of independent electrons on a finer mesh, with the empty bands raised by HSE06's shift. Tauc's line is fitted where α is 30,000 to 200,000 per cm, and no gap is given where it ends well below the cells' lowest transitions. The index is at 633 nm, from ε∞ in a finite field, with that spectrum's dispersion.", "check_against_measurements": {"summary": "Against measurements on dense films and bulk glasses of oxides and oxynitrides, this method's mean error, and its root-mean-square error in a change, were: density 1% low and 5% (45 cases); Young's modulus 18% low and 21% (29 cases); index 1% high and 3% (34 cases); dielectric constant κ 3% low and 37% (76 cases); Tauc gap 13% low and 23% (31 cases, and 1 with no value). Over amorphous materials of all sorts, they were 1% high and 2% for 50 bond lengths, and 1% high and 13% for 53 coordination numbers. No formation energy or thermal conductivity was compared.", "properties": {"density": {"bar": "met", "least_change_taken_as_resolved": "12%"}, "Young's modulus": {"bar": "missed, with an error in a change of 21% (23% among films), against a bar of 11% and 64% for predicting no change", "least_change_taken_as_resolved": "26%"}, "refractive index": {"bar": "missed, with an error in a change of 4.1% among films, against a bar of 3.5% and 19% for predicting no change", "least_change_taken_as_resolved": "7%"}, "dielectric constant κ": {"bar": "missed, with an error in a change of 37% (45% among films), against a bar of 15% and 90% for predicting no change", "least_change_taken_as_resolved": "57%"}, "Tauc gap": {"bar": "missed, with an error in a change of 23%, against a bar of 9% and 39% for predicting no change", "least_change_taken_as_resolved": "26%"}, "mean bond length": {"bar": "missed, with an error in a change of 2.7% among films, against a bar of 2% and 22% for predicting no change", "least_change_taken_as_resolved": "4%"}, "mean coordination number": {"bar": "missed, with an error in a change of 13% (15% among films), against a bar of 10% and 69% for predicting no change", "least_change_taken_as_resolved": "17%"}}}, "density_g_per_cm3": {"mean": 8.627, "standard_error": 0.054, "cells": 6}, "youngs_modulus_gpa": {"mean": 129.409, "standard_error": 5.188, "cells": 6}, "refractive_index": {"mean": 2.079, "standard_error": 0.009, "cells": 4}, "static_dielectric_constant": {"mean": 21.464, "standard_error": 1.166, "cells": 4}, "tauc_gap_ev": {"mean": 5.61, "standard_error": 0.042, "cells": 4}, "mean_coordination": {"mean": 6.449, "standard_error": 0.092, "cells": 6}, "mean_bond_length_angstrom": {"mean": 2.175, "standard_error": 0.012, "cells": 6}, "formation_energy_ev_per_atom": {"mean": -3.724, "standard_error": 0.011, "cells": 6}, "reuss_lower_bound_on_youngs_modulus_gpa": 111.069, "neighbours": {"Hf": {"O": {"number": 6.333, "median_distance_angstrom": 2.101}}, "La": {"O": {"number": 7.632, "median_distance_angstrom": 2.511}}, "O": {"Hf": {"number": 2.527, "median_distance_angstrom": 2.101}, "La": {"number": 0.742, "median_distance_angstrom": 2.511}, "Si": {"number": 0.113, "median_distance_angstrom": 1.631}}, "Si": {"O": {"number": 4.0, "median_distance_angstrom": 1.631}}}, "spectrum": {"note": "Near and below the gap it includes the defect states that so fast a quench leaves.", "photon_energy_ev": [4.6, 5.1, 5.6, 6.1, 6.6, 7.1, 7.6, 8.1, 8.6], "epsilon_2": [0.0, 0.0, 0.035, 0.415, 1.539, 3.181, 4.473, 4.985, 5.201]}, "notes_on_the_results": {"remarks": ["HSE06's highest filled and lowest empty levels at Γ, which may be a defect's, lie 5.63, 5.30, 5.57, 5.10 eV apart in the cells. It puts the six levels on each side of the gap 1.14 eV further apart, on average, than r²SCAN does.", "Tauc's line is fitted to the cells' mean r²SCAN spectrum of independent electrons, raised by that much, where α is 30,000 to 200,000 cm⁻¹. α first reaches 10,000 cm⁻¹ at 5.75 eV and 100,000 cm⁻¹ at 6.35 eV.", "The cells' own indices are 2.079, 2.075, 2.102, 2.058, and those cells' mean density is 8.679 g/cm³."]}, "run_times": ["melt and quench on the learned potential PET-MAD-S 1.6 (with VASP's single points, to correct its pressure), 6 runs (99 to 101 atoms): 4,861 to 7,745 s each on 4 vCPUs (AMD EPYC, Intel Xeon).", "r²SCAN+rVV10 relaxation in VASP, 6 runs (99 to 101 atoms): 442 to 1,545 s each on 16 vCPUs (AMD EPYC, Intel Xeon).", "r²SCAN response to a field in VASP, 4 runs (99 to 101 atoms): 1,704 to 5,478 s each on 16 vCPUs (AMD EPYC).", "r²SCAN+rVV10 force constants in VASP, 4 runs (99 to 101 atoms): 669 to 1,116 s each on 16 vCPUs (AMD EPYC, Intel Xeon).", "r²SCAN+rVV10 elastic constants in VASP, 6 runs (99 to 101 atoms): 1,174 to 3,517 s each on 16 vCPUs (AMD EPYC, Intel Xeon).", "HSE06 levels in VASP, 4 runs (99 to 101 atoms): 296 to 371 s each on 16 vCPUs (AMD EPYC).", "r²SCAN optical spectrum in VASP, 4 runs (99 to 101 atoms): 688 to 1,186 s each on 16 vCPUs (AMD EPYC).", "r²SCAN response to a field in VASP (again, by damped steps, as the Born charges had missed their sum rule) (101 atoms): 3,043 s on 16 vCPUs (Intel Xeon)."]}